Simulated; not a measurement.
{"formula": "In2Se3", "space_group": "Cc", "property": "Seebeck coefficient against doping and temperature", "of": {"carriers": "electrons"}, "method": {"name": "Boltzmann equation at a constant relaxation time, on HSE06's bands with spin–orbit coupling, as our own script fitted them to its levels and r²SCAN's", "program": "The DFT code and BoltzTraP2 26.3.1", "known_error": "In our only tests with gaps over 1 eV in r²SCAN, on three oxides and TiCoSb, whose gaps reach 2.2 eV, it fell short of all 14 measured coefficients, typically by a third."}, "notes": ["BoltzTraP2 interpolated the bands from 183 k-points that symmetry leaves distinct, and misses further points near the edges by about 2 meV.", "Each mass is that of one parabolic band with as many electrons and the same conductivity or Seebeck coefficient.", "The values without an axis are for grains of all orientations side by side. In so low a symmetry the axes are the conductivity's principal ones, which are found anew at each doping and temperature.", "While one sign of carrier conducts, the coefficient depends on how the relaxation time changes with energy, and not on its length. The second set of values has scattering in proportion to the density of states, which in doped crystals missed measurements by more, nearly always falling short, and sometimes had the wrong sign.", "The highest power factor is sought among the dopings of 10¹⁷ to 10²¹ per cm³ that give the coefficient the carriers' own sign, and leave the Fermi level within 0.5 eV of the gap.", "Doping only moves the Fermi level in the static crystal's bands, which is crude at 10²¹ per cm³. Phonon drag and polarons are left out, and whether the crystal can be so doped or so heated isn't calculated."], "caution": "Some of these results are doubtful; see the notes after them.", "values": {"net_doping_per_cm3": [1e+18, 1e+19, 1e+20, 1e+21], "seebeck_coefficient_microvolt_per_K": {"300 K": [-257, -96, -26, null], "600 K": [-348, -166, -53, null], "900 K": [-405, -217, -79, null]}, "seebeck_coefficient_with_scattering_by_density_of_states_microvolt_per_K": {"300 K": [-206, -59, -6, null], "600 K": [-291, -114, -14, null], "900 K": [-343, -156, -25, null]}, "seebeck_coefficient_by_axis_microvolt_per_K": {"best conducting": {"300 K": [-256, -96, -27, null], "600 K": [-348, -166, -54, null], "900 K": [-405, -217, -81, null]}, "second": {"300 K": [-256, -96, -26, null], "600 K": [-348, -166, -51, null], "900 K": [-404, -215, -76, null]}, "third": {"300 K": [-257, -97, -26, null], "600 K": [-349, -167, -52, null], "900 K": [-406, -217, -79, null]}}, "conductivity_over_relaxation_time_1e18_per_ohm_m_s": {"300 K": [0.17, 1.6, 11, null], "600 K": [0.16, 1.5, 11, null], "900 K": [0.14, 1.4, 11, null]}, "conductivity_over_relaxation_time_by_axis_1e18_per_ohm_m_s": {"best conducting": {"300 K": [0.18, 1.7, 12, null], "600 K": [0.17, 1.6, 12, null], "900 K": [0.15, 1.5, 11, null]}, "second": {"300 K": [0.17, 1.6, 11, null], "600 K": [0.15, 1.5, 11, null], "900 K": [0.14, 1.4, 10, null]}, "third": {"300 K": [0.16, 1.5, 11, null], "600 K": [0.15, 1.4, 10, null], "900 K": [0.14, 1.3, 10, null]}}, "undoped_seebeck_coefficient_microvolt_per_K": {"900 K": -597}, "undoped_seebeck_coefficient_with_scattering_by_density_of_states_microvolt_per_K": {"900 K": -796}, "undoped_seebeck_coefficient_by_axis_microvolt_per_K": {"best conducting": {"900 K": -380}, "second": {"900 K": -710}, "third": {"900 K": -775}}, "undoped_conductivity_over_relaxation_time_1e18_per_ohm_m_s": {"900 K": 0.00073}, "undoped_conductivity_over_relaxation_time_by_axis_1e18_per_ohm_m_s": {"best conducting": {"900 K": 0.00087}, "second": {"900 K": 0.00067}, "third": {"900 K": 0.00064}}, "undoped_carriers_of_each_sign_per_cm3": {"900 K": 4400000000000000.0}, "fermi_level_above_the_conduction_band_bottom_eV": {"300 K": [-0.01, 0.1, 0.4, null], "600 K": [-0.08, 0.07, 0.39, null], "900 K": [-0.17, 0.03, 0.37, null]}, "conductivity_mass_in_electron_masses": {"300 K": [0.16, 0.18, 0.25, null], "600 K": [0.18, 0.19, 0.26, null], "900 K": [0.2, 0.2, 0.27, null]}, "seebeck_mass_in_electron_masses": {"300 K": [0.15, 0.16, 0.19, null], "600 K": [0.16, 0.17, 0.19, null], "900 K": [0.17, 0.17, 0.2, null]}, "highest_power_factor_over_relaxation_time_1e10_W_per_m_K2_s": {"300 K": 1.5, "600 K": 4.2, "900 K": 7.5}, "doping_at_that_power_factor_per_cm3": {"300 K": 5e+18, "600 K": 2e+19, "900 K": 3e+19}, "seebeck_coefficient_at_that_power_factor_microvolt_per_K": {"300 K": -132, "600 K": -136, "900 K": -139}, "gap_of_these_bands_eV": 1.43}, "structure": {"cell": {"a": 7.093, "b": 12.275, "c": 7.077, "beta": 109.23}, "sites": [["In", "4a", 0, 0.0847, 0], ["In", "4a", 0.0281, 0.2558, 0.5036], ["Se", "4a", 0.1249, 0.4243, 0.3517], ["Se", "4a", 0.138, 0.2669, 0.8956], ["Se", "4a", 0.1781, 0.0801, 0.3912]], "relaxed_in": "r²SCAN+rVV10", "starting_structure": "a calculated one from the Alexandria database"}, "ground_state": {"method": "r²SCAN+rVV10", "program": "dft", "energy_above_hull_meV_per_atom": 9, "magnetic_order": "none"}, "notes_on_the_results": {"notes": ["The bands are r²SCAN's, corrected by a fit to HSE06's own levels at 38 k-points. Near the edges the fit misses a point that is left out of it by about 4 meV, on average.", "The bands have a gap of 1.43 eV, against a gap of 1.00 eV in r²SCAN with spin–orbit coupling.", "Within 0.3 eV of their bottom, the conduction bands have minima at Γ (one valley).", "The undoped values hang on the gap, and the coefficient above all on the assumption that electrons and holes have the same relaxation time. At 900 K they hold only for a perfect crystal, since a real one's defects can outnumber so few carriers. At 900 K the coefficient can be tens of μV/K off, since the sums count no state over 18 kT from the Fermi level. At 300 and 600 K the gap is too wide for the sums to give them.", "A null Seebeck coefficient at one doping is where the Fermi level would lie over 0.5 eV beyond the gap, which wasn't calculated.", "The remaining notes are on the crystal's structure and ground state.", "The crystal lies 9 meV per atom above another structure of this formula, one built by analogy with a form of In₂S₃, in space group I4_1/amd.", "At its size, the gap in r²SCAN+rVV10 is typically 20 to 40% too narrow, by our tests, and can be under half the real one."]}, "run_times": {"this_property": ["r²SCAN single point, 2 runs (10 atoms): 14 s (36 k-points) and 36 s (135 k-points) on 4 vCPUs (AMD EPYC).", "r²SCAN single point with band energies, 2 runs (10 atoms, 36 k-points): 15 s (bands at 5 k-points) and 38 s (bands at 64 k-points) on 4 vCPUs (AMD EPYC).", "r²SCAN+SOC single point with band energies, 5 runs (10 atoms, 36 k-points): from 17 s (bands at 8 k-points) to 59 s (bands at 89 k-points) on 16 vCPUs (AMD EPYC), summing to 2.8 min.", "Gaussian-process model of a hybrid's correction to the bands, 3 runs: 1 to 2 s each on 4 vCPUs (AMD EPYC), summing to 5 s.", "HSE06+SOC single point with band energies, 3 runs (10 atoms, 18 k-points, light settings): from 98 s (bands at 9 k-points) to 1.8 min (bands at 12 k-points) on 32 vCPUs (AMD EPYC), summing to 5.2 min.", "BoltzTraP2, band interpolation and Boltzmann transport (10 atoms, 14 bands, 183 irreducible k-points): 13 s on 4 vCPUs (AMD EPYC).", "BoltzTraP2, band interpolation and search for valleys (10 atoms, 14 bands, 183 irreducible k-points): 8 s on 4 vCPUs (AMD EPYC).", "Together these used 3.7 vCPU-hours."]}}